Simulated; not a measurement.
{"step": "CH3CHCH2* → CH2CHCH2* + H*", "face": "NiAl(100)", "about": "Part of a network of reactions for the thermal atomic layer deposition of NiAl on itself. The slab was cut from the crystal at rev-vdW-DF2's lattice (a = 2.881 Å), and is 8.6 Å thick, with its lowest 57% of atoms held and Al outermost. In rev-vdW-DF2 its surface energy is 26% above that of the lowest face that was tried, (110), at chemical potentials midway between those of the film's equilibria with its two neighbouring solids. In rev-vdW-DF2's tests of this slab with Cl, CO and an adatom, a finer k-mesh than the energies' moved an energy of adsorption by up to 0.02 eV (1.4%), a wider cell (where the site was the same) by 0.007 eV (0.4%), and more held layers by 0.03 eV (1.9%), where the percentages are of those energies' mean size.", "method": "Plane-wave PAW DFT in our DFT code. rev-vdW-DF2 made the structures and vibrations, from starts that learned potentials proposed, and r²SCAN+rVV10, optB88-vdW and RPBE are single points on those structures. optB88-vdW is close kin to rev-vdW-DF2, so their agreement shows little, and RPBE has no dispersion, so it binds large fragments too weakly. A star marks what is adsorbed. Each fragment is alone in its cell on a clean face, where a film that grows is crowded and rough. Energies are electronic, with no zero-point energy unless they say so. The slab is Al48Ni36, with its lowest 48 atoms held, in a cell of 1.00 nm² by 25 Å, with a dipole correction. Its k-mesh is 2×2 shifted for structures and 3×3 shifted for energies, which are extrapolated from a Gaussian smearing of 0.2 eV. Each energy had a search for lower electronic states. rev-vdW-DF2's also tested for a magnet, and the other methods have spin only where it found one. Wavenumbers are with the slab held still, so by the reduced mass the stretch of a bond to one of its atoms is too low, by up to about half where that atom is much the lighter. Reactants and products are each at their lowest found, and apart, from runs that aren't among those timed here. Free molecules and solids were relaxed in rev-vdW-DF2 too, in cells and meshes of their own, and each method has one cutoff for them and the slab. Atoms count as bonded within 1.22 times the sum of their covalent radii plus 0.1 Å, and hollows of different stacking aren't told apart.", "search": "The learned potential PET-MAD began 18 scans and 40 guesses with the bonds half made, and refined the lowest, which it also tried at 24 other places. Another learned potential climbed from 32 copies of the lowest tops. DFT tried 3 of the lowest paths, and a lower one may exist. Moves between sites and conformers are taken to be faster than the step. One calculator jumped between all these structures, which is the likely cause of any warning on its trajectory's energy.", "known_errors": ["Against 15 barriers of small molecules on Ru, Rh, Ir and NiAl, derived from measurements (three are those of functionals that match molecular beams, one of them RPBE), the mean absolute error was 0.41 eV (46% of the mean size) in rev-vdW-DF2, 0.50 (55%) in r²SCAN+rVV10, 0.35 (39%) in optB88-vdW and 0.16 (18%) in RPBE. On average rev-vdW-DF2 put the 7 from the gas 0.56 eV (77%) too low, the 5 splittings on the surface 0.29 eV (31%) too low and the 3 recombinations 0.28 eV (22%) too high. In rev-vdW-DF2, 29 differences between them of over 0.2 eV (0.87 on average) were 58% off, and 86% had the right sign. So rev-vdW-DF2 missed our pass mark (0.2 eV and 25%, with differences under 50% off and 85% right in sign). RPBE met it. Trends between faces are barely tested. No measured case had a halogen, a precursor or a large ligand, or was on Mo or a silicide.", "A random 162 steps were searched again on PET-MAD alone, about three times as hard and from another seed. In rev-vdW-DF2 its top was over 0.1 eV lower (about 14% of a typical barrier) in 24, and that much higher in 11. Only 10 of the lower ones were converged saddles that lead to the products, and those were at most 0.5 eV lower.", "As a test of the program alone, VASP made r²SCAN+rVV10 single points on the same structures for 1099 steps of smaller fragments without spin. Its barriers differed from our DFT code's by a mean 0.004 eV (0.6% of their mean size), and by at most 0.03."], "outcome": "The top is a saddle that was converged on DFT's forces, with a negative curvature along its mode. DFT relaxations from its two sides gave the structures before and after it. Those could stop at 0.05 eV/Å, so either may be a shelf and no true minimum.", "top_above_the_reactants_eV": {"rev-vdW-DF2": 0.93, "r²SCAN+rVV10": 0.95, "optB88-vdW": 0.95, "RPBE": 1.06, "range": "0.13 eV, 13% of their mean size (0.02 eV without RPBE)"}, "top_above_the_free_molecule_eV": {"rev-vdW-DF2": -0.77, "r²SCAN+rVV10": -0.86, "optB88-vdW": -0.82, "RPBE": 0.06, "range": "0.92 eV, 147% of their mean size (0.09 eV without RPBE)", "signs": "differ, but only by RPBE's"}, "reaction_energy_eV": {"rev-vdW-DF2": -0.33, "r²SCAN+rVV10": -0.35, "optB88-vdW": -0.38, "RPBE": -0.16, "range": "0.22 eV, 72% of their mean size (0.05 eV without RPBE)", "signs": "agree"}, "rates": {"about": "By transition-state theory, at kT/h over the highest in free energy of the top and the two sides, with no tunnelling, diffusion or count of equivalent paths. Where two fragments meet, a constant is per site, and is to be multiplied by both coverages. The adsorbate's atoms vibrate harmonically on a rigid slab, with imaginary modes and those under 50 cm⁻¹ raised to that, which understates the entropy of what is loosely bound.", "°C": [200, 300, 400], "forward": {"rev-vdW-DF2_zero_point_change_to_the_top_eV": -0.15, "rev-vdW-DF2_prefactor_over_the_top_at_300_°C_per_s": "3.2e+12", "log10_rate_constant_per_s": {"rev-vdW-DF2": [4.1, 5.6, 6.7], "r²SCAN+rVV10": [4.0, 5.5, 6.6], "optB88-vdW": [3.9, 5.5, 6.6], "RPBE": [2.8, 4.6, 5.8], "range": [1.3, 1.0, 0.9], "range_without_RPBE": [0.2, 0.1, 0.1]}}, "backward": {"rev-vdW-DF2_zero_point_change_to_the_top_eV": -0.01, "rev-vdW-DF2_prefactor_over_the_top_at_300_°C_per_s": "1.5e+13", "log10_rate_constant_per_s": {"rev-vdW-DF2": [-0.2, 2.2, 3.8], "r²SCAN+rVV10": [-0.6, 1.8, 3.5], "optB88-vdW": [-0.9, 1.6, 3.4], "RPBE": [0.2, 2.5, 4.1], "range": [1.1, 0.9, 0.7], "range_without_RPBE": [0.7, 0.6, 0.4]}}, "from_the_gas": {"about": "Of an ideal gas that is trapped at every collision, and then either leaves or takes this step, on 15 sites a nm².", "collisions_per_site_and_s_at_10_Pa": [12000.0, 11000.0, 10000.0], "log10_chance_per_collision": {"rev-vdW-DF2": [0.0, 0.0, 0.0], "r²SCAN+rVV10": [0.0, 0.0, 0.0], "optB88-vdW": [0.0, 0.0, 0.0], "RPBE": [-4.4, -4.4, -4.4], "range": [4.4, 4.4, 4.4], "range_without_RPBE": [0.0, 0.0, 0.0]}}}, "in_rev-vdW-DF2": {"apart": {"CH3CHCH2*": "C to 1 Al (×2)", "CH2CHCH2*": "C to 1 Al (×3)", "H*": "H to 1 Al"}, "along_the_path": {"before": {"eV_against_the_top_on_the_structures_mesh": -0.94, "parting_C6–H7_Å": 1.1, "bonded": "C to 1 Al (×2)"}, "top": {"eV_against_the_top_on_the_structures_mesh": 0.0, "parting_C6–H7_Å": 1.73, "bonded": "C to 1 Al (×2); H to 1 Al"}, "after": {"eV_against_the_top_on_the_structures_mesh": -0.96, "parting_C6–H7_Å": 3.1, "bonded": "C to 1 Al (×2); H to 1 Al"}}, "at_the_top": {"bonds_to_the_slab_Å": {"C1–Al(s)": [2.03], "C4–Al(s)": [2.28], "H7–Al(s)": [1.67]}, "own_bonds_Å": {"C1–H2": 1.1, "C1–H3": 1.1, "C1–C4": 1.51, "C4–H5": 1.11, "C4–C6": 1.39, "C6–H8": 1.09, "C6–H9": 1.09}, "bader_charge_e": -1.47, "bader_charges_e": {"C1": -0.61, "H2": -0.01, "H3": -0.01, "C4": -0.36, "H5": 0.02, "C6": -0.03, "H7": -0.56, "H8": 0.05, "H9": 0.04}, "work_function_eV": {"clean": 4.22, "with_it": 3.93}, "largest_move_of_a_slab_atom_Å": 0.15, "wavenumbers_cm-1": "656i 117 126 162 295 349 402 438 536 595 744 845 881 922 989 1042 1140 1189 1343 1375 1444 1565 2912 2919 2971 3026 3115", "structure_Å": "C1 0.00 0.00 2.10; H2 -0.98 0.25 2.55; H3 0.42 -0.85 2.66; C4 0.94 1.18 2.17; H5 0.49 2.19 2.21; C6 2.21 1.08 2.74; H7 3.44 0.49 1.67; H8 2.49 0.19 3.30; H9 2.80 1.98 2.94; Al(s) -0.27 -0.51 0.15; Al(s) 1.30 1.87 0.03; Al(s) 3.73 0.24 0.04"}}, "notes": ["No barrier was sought between the gas and its adsorbed state."], "run_times": ["a search for a fragment's poses with the learned potential PET-MAD (93 atoms): 333 s on 16 vCPUs (AMD EPYC).", "a search for a step's saddles with the learned potential PET-MAD (93 atoms): 888 s on 16 vCPUs (Intel Xeon).", "rev-vdW-DF2 search for a saddle and its ends in our DFT code, with the learned potential PET-MAD choosing the steps, 2 runs (93 atoms): 596 to 1,009 s each on 16 vCPUs (Intel Xeon).", "rev-vdW-DF2 relaxation of a slab in our DFT code (84 atoms): 53 s on 16 vCPUs (Intel Xeon).", "rev-vdW-DF2 single point on a slab in our DFT code, with a search for lower electronic states, 3 runs (84 to 93 atoms): 25 to 765 s each on 16 vCPUs (AMD EPYC, Intel Xeon).", "r²SCAN+rVV10 single point on a slab in our DFT code, with a search for lower electronic states, 2 runs (84 to 93 atoms): 209 to 214 s each on 16 vCPUs (Intel Xeon).", "optB88-vdW single point on a slab in our DFT code, with a search for lower electronic states, 2 runs (84 to 93 atoms): 37 to 39 s each on 16 vCPUs (AMD EPYC).", "RPBE single point on a slab in our DFT code, with a search for lower electronic states, 2 runs (84 to 93 atoms): 53 to 58 s each on 16 vCPUs (AMD EPYC, Intel Xeon).", "searches for saddles and their ends with a learned potential, and not DFT (93 atoms): 21 s on one shared H100.", "rev-vdW-DF2 force constants of an adsorbate by finite differences in our DFT code, 2 runs (93 atoms): 379 to 706 s each on 16 vCPUs (AMD EPYC)."]}